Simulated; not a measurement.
{"formula": "Ca2Pt2Ag", "space_group": "Immm", "property": "plasma frequency and Fermi velocity", "method": {"name": "r²SCAN", "program": "The DFT code and BoltzTraP2 26.3.1", "known_error": "In our tests on 28 metals, its plasma frequencies missed the measured ones by 13% in the median and were mostly too high, most of all in the magnets Fe and FeSn, at 1.7 and 2.6 times the measured."}, "notes": ["BoltzTraP2 interpolated the bands from 298 irreducible k-points. The sums over the Fermi surface are at 300 K, without spin–orbit coupling. The plasma frequency is Drude's, unscreened. All electrons are taken to have one mean free path λ, which isn't calculated. Correlations that make electrons heavier are left out."], "values": {"plasma_frequency_eV": 4.55, "rms_fermi_velocity_1e5_m_per_s": 7.31, "resistivity_times_mean_free_path_1e-16_ohm_m2": 18.8, "lowest_plasma_frequency_eV": 3.76, "highest_plasma_frequency_eV": 5.52, "resistivity_times_mean_free_path_along_best_axis_1e-16_ohm_m2": 13.9, "resistivity_times_mean_free_path_along_worst_axis_1e-16_ohm_m2": 27.7}, "structure": {"cell": {"a": 4.488, "b": 5.72, "c": 8.403}, "sites": [["Ca", "4i", 0, 0, 0.2989], ["Pt", "4g", 0, 0.271, 0], ["Ag", "2b", 0, 0.5, 0.5]], "relaxed_in": "r²SCAN", "starting_structure": "a calculated one, made by putting other elements into a structure from the Materials Project or the Crystallography Open Database and relaxing it with the learned potential PET-OMat"}, "ground_state": {"method": "r²SCAN", "program": "dft", "energy_above_hull_meV_per_atom": 0, "magnetic_order": "none"}, "notes_on_the_results": {"notes": ["The plasma frequency is 5.52 eV along b, 4.19 along a and 3.76 along c, with a root mean square of 4.55. On their own k-mesh, these sums have 0.32 states per eV and atom at the Fermi level.", "The resistivity times λ is 13.9 × 10⁻¹⁶ Ω m² along b, 19.5 along a and 27.7 along c, with a harmonic mean of 18.8."]}, "run_times": {"this_property": ["r²SCAN single point with band energies, 3 runs (5 atoms, 576 k-points): from 20 s (bands at 136 k-points) to 31 s (bands at 320 k-points) on 4 vCPUs (AMD EPYC), summing to 72 s.", "BoltzTraP2, band interpolation and Boltzmann transport, 2 runs (5 atoms, 3 bands): 10 s (136 irreducible k-points) and 10 s (298 irreducible k-points) on 4 vCPUs (AMD EPYC).", "Together these used 6.1 vCPU-minutes."]}}